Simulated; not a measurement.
{"formula": "Pd2Se3", "space_group": "Pmmn", "property": "orbital make-up of the electronic states", "method": {"name": "r²SCAN+rVV10, with Löwdin's projections of the states", "program": "our DFT code", "known_error": "In our tests on 61 crystals, our DFT code and VASP agreed within 0.05 eV on a centre and 1 point on a share nine times in ten, but another choice of orbitals often changes a share by 10 to 60% of itself, and typically moves a centre by 0.1 eV, or by 0.3 for an early metal's d and 0.7 for a metal's p."}, "notes": ["Our DFT code projects the states on free atoms' orbitals, made orthogonal by Löwdin's method, and our own script averages over energy, so counts and shares are approximate.", "A shell's centre is the mean energy of the middle 80% of its filled states, over all its element's atoms, and its marks are the means around their 10% and 90% points. Its count includes its share of the bonds, so a formally empty shell has one too.", "Energies are from the valence-band top, and states are counted down to −12 eV, or −17 for Se 4p. A shell may have gaps between its marks, so its centre is a mean and needn't be a level. Weight in a distant band can pull a mark far out, and the centre too.", "The shares of the highest filled and the lowest empty state are means over any states that are degenerate with them. Those within 0.3 eV can differ, since a flatter band nearby can outweigh that state.", "The rest of the states lies in shells that aren't named, such as most elements' outer s, or in no orbital, as between the atoms. Most metals' empty p shells aren't projected on, so their neighbours' counts and shares take in part of that weight.", "These states are calculated without spin–orbit coupling, which would split Se 4p."], "caution": "The crystal's structure or ground state is in some doubt; see the notes after the results.", "structure": {"origin_choice": 2, "cell": {"a": 5.894, "b": 5.995, "c": 6.701}, "sites": [["Pd", "4c", 0, 0, 0], ["Se", "2a", 0.25, 0.25, 0.2043], ["Se", "4e", 0.25, 0.0516, 0.7129]], "relaxed_in": "r²SCAN+rVV10", "starting_structure": "a calculated one from the Open Quantum Materials Database"}, "values": {"filled_shells": {"Pd 4d": {"electrons_per_atom": 9.0, "centre_eV": -3.14, "lower_mark_eV": -5.4, "upper_mark_eV": -1.3}, "Se 4p": {"electrons_per_atom": 4.2, "centre_eV": -3.89, "lower_mark_eV": -6.2, "upper_mark_eV": -1.2}}, "shares_within_0.3_eV_of_the_valence_band_top_percent": {"Pd 4d": 61, "Se 4p": 30, "the rest": 9}, "shares_within_0.3_eV_of_the_conduction_band_bottom_percent": {"Se 4p": 53, "Pd 4d": 38, "the rest": 9}, "shares_of_the_highest_filled_state_percent": {"Pd 4d": 62, "Se 4p": 27, "the rest": 10}, "shares_of_the_lowest_empty_state_percent": {"Se 4p": 49, "Pd 4d": 42, "the rest": 8}}, "ground_state": {"method": "r²SCAN+rVV10", "program": "our DFT code", "energy_above_hull_meV_per_atom": 35, "magnetic_order": "none"}, "notes_on_the_results": {"notes": ["The remaining notes are on the crystal's structure and ground state.", "In r²SCAN+rVV10, a gap as narrow as this crystal's is often half the real one, or less."]}, "run_times": {"this_property": ["Our DFT code, r²SCAN+rVV10 single point with density of states (10 atoms, 5×5×5 k-mesh, 900-point k-mesh for the density of states): 21 s on 16 vCPUs (AMD EPYC)."]}}